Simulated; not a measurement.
{"series": "Ions by the loss of OSiH3 from AlClₙ(OSiH3), in the gas", "what_changes": "the number of Cl ligands, n", "about": "These values are gathered from the members' own records, and the series may have further members that aren't given here. A pair of members is compared in the methods that have both. The methods disagree on it if two put it in opposite orders, each by more than any stated margin, and it's otherwise too close to tell if one is within that margin. Signs are counted likewise. A percentage is null where the mean size is within the margin. Agreement between methods doesn't show that they're right.", "quantities": [{"quantity": "the threshold at 0 K of dissociative attachment, with the electron on what is lost, in eV", "methods_and_checks": ["A threshold is the least energy that an electron has to bring for the parts at rest, with no barrier or resonance calculated, and a negative one means that the step gives out energy. Single points in PySCF, in a triple-zeta basis with diffuse functions (quadruple zeta for CCSD(T)), on ωB97X-D3(BJ) structures, with a shared spin–orbit shift and, unless the value is vertical, zero-point energy. A member may never have been made. Each ion has the lowest form that any start reached. Other isomers weren't searched for, and may lie lower. Thresholds of attachment aren't checked against measurements."], "members": [{"member": "e⁻ + Al(OSiH3) → Al + SiH3O⁻", "ωB97M-V": 2.8, "PBE0-D3(BJ)": 2.63, "r²SCAN-D4": 2.6, "B2GP-PLYP-D3(BJ)": 2.78, "CCSD(T)": 2.73}, {"member": "e⁻ + AlCl(OSiH3) → AlCl + SiH3O⁻", "ωB97M-V": 0.3, "PBE0-D3(BJ)": 0.6, "r²SCAN-D4": 0.74, "B2GP-PLYP-D3(BJ)": 0.6, "CCSD(T)": 0.48}, {"member": "e⁻ + AlCl2(OSiH3) → AlCl2 + SiH3O⁻", "ωB97M-V": 2.54, "PBE0-D3(BJ)": 2.36, "r²SCAN-D4": 2.33, "B2GP-PLYP-D3(BJ)": 2.55, "CCSD(T)": 2.55}], "agreement": {"margin": 0.05, "all methods": {"on_each_member's_sign": {"agree": 3, "disagree": 0}, "on_each_pair's_order": {"agree": 3, "disagree": 0}}, "PBE0-D3(BJ) against ωB97M-V": {"on_each_member's_sign": {"agree": 3, "disagree": 0}, "on_each_pair's_order": {"agree": 3, "disagree": 0}, "mean_difference": -0.0167, "mean_absolute_difference_as_percent_of_the_mean_size": 11.5, "mean_absolute_difference_in_changes_between_members_as_percent_of_their_mean_size": 19.2}, "r²SCAN-D4 against ωB97M-V": {"on_each_member's_sign": {"agree": 3, "disagree": 0}, "on_each_pair's_order": {"agree": 3, "disagree": 0}, "mean_difference": 0.01, "mean_absolute_difference_as_percent_of_the_mean_size": 15.1, "mean_absolute_difference_in_changes_between_members_as_percent_of_their_mean_size": 26.0}, "B2GP-PLYP-D3(BJ) against ωB97M-V": {"on_each_member's_sign": {"agree": 3, "disagree": 0}, "on_each_pair's_order": {"agree": 3, "disagree": 0}, "mean_difference": 0.0967, "mean_absolute_difference_as_percent_of_the_mean_size": 5.9, "mean_absolute_difference_in_changes_between_members_as_percent_of_their_mean_size": 12.8}, "CCSD(T) against ωB97M-V": {"on_each_member's_sign": {"agree": 3, "disagree": 0}, "on_each_pair's_order": {"agree": 3, "disagree": 0}, "mean_difference": 0.04, "mean_absolute_difference_as_percent_of_the_mean_size": 4.6, "mean_absolute_difference_in_changes_between_members_as_percent_of_their_mean_size": 10.0}}}, {"quantity": "the threshold at 0 K of dissociative ionisation, in eV", "methods_and_checks": ["A threshold is the least energy that an electron has to bring for the parts at rest, with no barrier or resonance calculated, and a negative one means that the step gives out energy. Single points in PySCF, in a triple-zeta basis with diffuse functions (quadruple zeta for CCSD(T)), on ωB97X-D3(BJ) structures, with a shared spin–orbit shift and, unless the value is vertical, zero-point energy. A member may never have been made. Each ion has the lowest form that any start reached. Other isomers weren't searched for, and may lie lower. The check that follows covers only the members that are marked as within it. On 16 measured thresholds of dissociative ionisation (of halomethanes, three hydrides and three carbonyls), ωB97M-V is off by a mean of 0.25 eV (2.1%), which passes the limit of 3% that was set beforehand, as do its trends."], "members": [{"member": "e⁻ + Al(OSiH3) → Al⁺ + SiH3O + 2 e⁻", "ωB97M-V": 11.62, "PBE0-D3(BJ)": 11.77, "r²SCAN-D4": 11.85, "B2GP-PLYP-D3(BJ)": 11.87, "CCSD(T)": 11.96}, {"member": "e⁻ + AlCl(OSiH3) → AlCl⁺ + SiH3O + 2 e⁻", "ωB97M-V": 12.76, "PBE0-D3(BJ)": 12.78, "r²SCAN-D4": 12.8, "B2GP-PLYP-D3(BJ)": 12.93, "CCSD(T)": 12.99}, {"member": "e⁻ + AlCl2(OSiH3) → AlCl2⁺ + SiH3O + 2 e⁻", "ωB97M-V": 13.44, "PBE0-D3(BJ)": 13.35, "r²SCAN-D4": 13.37, "B2GP-PLYP-D3(BJ)": 13.57, "CCSD(T)": 13.64}], "agreement": {"margin": 0.05, "all methods": {"on_each_member's_sign": {"agree": 3, "disagree": 0}, "on_each_pair's_order": {"agree": 3, "disagree": 0}}, "PBE0-D3(BJ) against ωB97M-V": {"on_each_member's_sign": {"agree": 3, "disagree": 0}, "on_each_pair's_order": {"agree": 3, "disagree": 0}, "mean_difference": 0.0267, "mean_absolute_difference_as_percent_of_the_mean_size": 0.7, "mean_absolute_difference_in_changes_between_members_as_percent_of_their_mean_size": 13.2}, "r²SCAN-D4 against ωB97M-V": {"on_each_member's_sign": {"agree": 3, "disagree": 0}, "on_each_pair's_order": {"agree": 3, "disagree": 0}, "mean_difference": 0.0667, "mean_absolute_difference_as_percent_of_the_mean_size": 0.9, "mean_absolute_difference_in_changes_between_members_as_percent_of_their_mean_size": 16.5}, "B2GP-PLYP-D3(BJ) against ωB97M-V": {"on_each_member's_sign": {"agree": 3, "disagree": 0}, "on_each_pair's_order": {"agree": 3, "disagree": 0}, "mean_difference": 0.183, "mean_absolute_difference_as_percent_of_the_mean_size": 1.5, "mean_absolute_difference_in_changes_between_members_as_percent_of_their_mean_size": 6.6}, "CCSD(T) against ωB97M-V": {"on_each_member's_sign": {"agree": 3, "disagree": 0}, "on_each_pair's_order": {"agree": 3, "disagree": 0}, "mean_difference": 0.257, "mean_absolute_difference_as_percent_of_the_mean_size": 2.0, "mean_absolute_difference_in_changes_between_members_as_percent_of_their_mean_size": 7.7}}}, {"quantity": "the threshold at 0 K of dissociative attachment, with the electron on what remains, in eV", "methods_and_checks": ["A threshold is the least energy that an electron has to bring for the parts at rest, with no barrier or resonance calculated, and a negative one means that the step gives out energy. Single points in PySCF, in a triple-zeta basis with diffuse functions (quadruple zeta for CCSD(T)), on ωB97X-D3(BJ) structures, with a shared spin–orbit shift and, unless the value is vertical, zero-point energy. A member may never have been made. Each ion has the lowest form that any start reached. Other isomers weren't searched for, and may lie lower. Thresholds of attachment aren't checked against measurements."], "members": [{"member": "e⁻ + Al(OSiH3) → Al⁻ + SiH3O", "ωB97M-V": 5.65, "PBE0-D3(BJ)": 5.18, "r²SCAN-D4": 5.1, "B2GP-PLYP-D3(BJ)": 5.69, "CCSD(T)": 5.56}, {"member": "e⁻ + AlCl(OSiH3) → AlCl⁻ + SiH3O", "ωB97M-V": 3.46, "PBE0-D3(BJ)": 3.38, "r²SCAN-D4": 3.5, "B2GP-PLYP-D3(BJ)": 3.71, "CCSD(T)": 3.6}, {"member": "e⁻ + AlCl2(OSiH3) → AlCl2⁻ + SiH3O", "ωB97M-V": 3.28, "PBE0-D3(BJ)": 3.19, "r²SCAN-D4": 3.33, "B2GP-PLYP-D3(BJ)": 3.51, "CCSD(T)": 3.47}], "agreement": {"margin": 0.05, "all methods": {"on_each_member's_sign": {"agree": 3, "disagree": 0}, "on_each_pair's_order": {"agree": 3, "disagree": 0}}, "PBE0-D3(BJ) against ωB97M-V": {"on_each_member's_sign": {"agree": 3, "disagree": 0}, "on_each_pair's_order": {"agree": 3, "disagree": 0}, "mean_difference": -0.213, "mean_absolute_difference_as_percent_of_the_mean_size": 5.2, "mean_absolute_difference_in_changes_between_members_as_percent_of_their_mean_size": 16.5}, "r²SCAN-D4 against ωB97M-V": {"on_each_member's_sign": {"agree": 3, "disagree": 0}, "on_each_pair's_order": {"agree": 3, "disagree": 0}, "mean_difference": -0.153, "mean_absolute_difference_as_percent_of_the_mean_size": 5.2, "mean_absolute_difference_in_changes_between_members_as_percent_of_their_mean_size": 25.3}, "B2GP-PLYP-D3(BJ) against ωB97M-V": {"on_each_member's_sign": {"agree": 3, "disagree": 0}, "on_each_pair's_order": {"agree": 3, "disagree": 0}, "mean_difference": 0.173, "mean_absolute_difference_as_percent_of_the_mean_size": 4.2, "mean_absolute_difference_in_changes_between_members_as_percent_of_their_mean_size": 8.9}, "CCSD(T) against ωB97M-V": {"on_each_member's_sign": {"agree": 3, "disagree": 0}, "on_each_pair's_order": {"agree": 3, "disagree": 0}, "mean_difference": 0.08, "mean_absolute_difference_as_percent_of_the_mean_size": 3.4, "mean_absolute_difference_in_changes_between_members_as_percent_of_their_mean_size": 11.8}}}]}